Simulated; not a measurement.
{"formula": "KNa5P2", "space_group": "Immm", "property": "orbital make-up of the electronic states", "method": {"name": "r²SCAN+rVV10, with Löwdin's projections of the states", "program": "our DFT code", "known_error": "In our tests on 61 crystals, our DFT code and VASP agreed within 0.05 eV on a centre and 1 point on a share nine times in ten, but another choice of orbitals often changes a share by 10 to 60% of itself, and typically moves a centre by 0.1 eV, or by 0.3 for an early metal's d and 0.7 for a metal's p."}, "notes": ["Our DFT code projects the states on free atoms' orbitals, made orthogonal by Löwdin's method, and our own script averages over energy, so counts and shares are approximate.", "A shell's centre is the mean energy of the middle 80% of its filled states, over all its element's atoms, and its marks are the means around their 10% and 90% points. Its count includes its share of the bonds, so a formally empty shell has one too.", "Energies are from the valence-band top, and states are counted down to −17 eV. A shell may have gaps between its marks, so its centre is a mean and needn't be a level. Weight in a distant band can pull a mark far out, and the centre too.", "The shares of the highest filled and the lowest empty state are means over any states that are degenerate with them. Those within 0.3 eV can differ, since a flatter band nearby can outweigh that state."], "caution": "Some of these results are doubtful; see the notes after them.", "values": {"filled_shells": {"K 3p": {"electrons_per_atom": 6.0, "centre_eV": -14.73, "lower_mark_eV": -14.9, "upper_mark_eV": -14.6}, "P 3p": {"electrons_per_atom": 4.7, "centre_eV": -0.77, "lower_mark_eV": -1.6, "upper_mark_eV": -0.2}}, "shares_within_0.3_eV_of_the_valence_band_top_percent": {"P 3p": 95, "the rest": 5}, "shares_within_0.3_eV_of_the_conduction_band_bottom_percent": {"P 3p": 26, "the rest": 74}, "shares_of_the_highest_filled_state_percent": {"P 3p": 97, "the rest": 3}, "shares_of_the_lowest_empty_state_percent": {"P 3p": 10, "the rest": 90}}, "structure": {"cell": {"a": 4.822, "b": 8.737, "c": 10.917}, "sites": [["K", "2a", 0, 0, 0], ["Na", "2d", 0.5, 0, 0.5], ["Na", "8l", 0, 0.1762, 0.3025], ["P", "4j", 0.5, 0, 0.2489]], "relaxed_in": "r²SCAN+rVV10", "starting_structure": "a calculated one from the Alexandria database"}, "ground_state": {"method": "r²SCAN+rVV10", "program": "our DFT code", "energy_above_hull_meV_per_atom": 63, "magnetic_order": "none"}, "notes_on_the_results": {"notes": ["The highest energy at which K 3p holds most of the states is −14.62 eV, and the next band begins 6.00 eV above that.", "The rest of the states lies in shells that aren't named, such as most elements' outer s, or in no orbital, as between the atoms. At the conduction-band bottom it is so large that the named shells are a poor description. Most metals' empty p shells aren't projected on, so their neighbours' counts and shares take in part of that weight.", "The remaining notes are on the crystal's structure and ground state.", "In r²SCAN+rVV10, a gap as narrow as this crystal's is often half the real one, or less."]}, "run_times": {"this_property": ["Our DFT code, r²SCAN+rVV10 single point with density of states (8 atoms, 7×7×7 k-mesh, 13×13×13 k-mesh for the density of states): 29 s on 16 vCPUs (Intel Xeon)."]}}